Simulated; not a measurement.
{"formula": "Y2Si2O7", "space_group": "P2_1/m", "property": "effective masses", "method": {"name": "r²SCAN without spin–orbit coupling or phonons, as the bare bands' conductivity masses, averaged over each edge's carriers at 300 K", "program": "The DFT code and BoltzTraP2 26.3.1"}, "notes": ["A carrier's mass is the harmonic mean over directions.", "The distance to the next band is the least at one k-point, among the states within 0.1 eV of the edge.", "The remaining notes are on the crystal's structure and ground state.", "The gap in r²SCAN is typically 20 to 30% too narrow, by our tests."], "caution": "Some of these results are doubtful; see the notes after them.", "values": {"electron_mass_mₑ": 0.69, "electron_masses_by_direction_mₑ": {"at 18° from the normal to the ab plane": 0.57, "along b": 0.66, "at 18° from a": 0.9}, "electron_density_of_states_mass_mₑ": 0.67, "effective_density_of_conduction_states_at_300_K_per_cm3": 1.4e+19, "conduction_bottom_at": "Γ", "distance_to_the_next_conduction_band_eV": 0.75, "hole_mass_mₑ": 3.3, "hole_masses_by_direction_mₑ": {"along b": 2.5, "at 8° from c": 3.3, "at 8° from the normal to the bc plane": 5.1}, "hole_density_of_states_mass_mₑ": 3.0, "effective_density_of_valence_states_at_300_K_per_cm3": 1.3e+20, "valence_top_at": "Γ", "distance_to_the_next_valence_band_eV": 0.06}, "structure": {"cell": {"a": 5.061, "b": 8.052, "c": 7.369, "beta": 106.93}, "sites": [["Y", "2a", 0, 0, 0], ["Y", "2d", 0.5, 0, 0.5], ["Si", "2e", 0.0246, 0.25, 0.6057], ["Si", "2e", 0.6011, 0.25, 0.1829], ["O", "2e", 0.3154, 0.25, 0.5569], ["O", "2e", 0.758, 0.25, 0.414], ["O", "2e", 0.819, 0.25, 0.061], ["O", "4f", 0.0361, 0.58, 0.2982], ["O", "4f", 0.4223, 0.0822, 0.1702]], "relaxed_in": "r²SCAN", "starting_structure": "a calculated one from the Materials Project"}, "ground_state": {"method": "r²SCAN", "program": "dft", "energy_above_hull_meV_per_atom": 33, "magnetic_order": "none"}, "notes_on_the_results": {"notes": ["The remaining notes are on the crystal's structure and ground state.", "The crystal lies 33 meV per atom above another structure of this formula, a measured one (COD 2013549) in space group C2/m."], "on_the_method": {"known_error": "We have no test on bands as narrow as its holes', whose masses depend strongly on the functional, and whose real carriers often hop as small polarons, while in our tests the electrons' masses of 12 semiconductors were 8% off HSE06's."}}, "run_times": {"this_property": ["r²SCAN single point with band energies, 5 runs (22 atoms, 36 k-points): from 7 s (bands at 65 k-points) to 25 s (bands at 320 k-points) on 16 vCPUs (AMD EPYC), summing to 92 s.", "BoltzTraP2, band interpolation and Boltzmann transport (22 atoms, 6 bands, 558 irreducible k-points): 5 s on 4 vCPUs (Intel Xeon).", "Together these used 25 vCPU-minutes."]}}